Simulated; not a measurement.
{"formula": "BaGe2P2", "space_group": "P4_2mc", "property": "electric field gradients and quadrupole couplings", "method": {"name": "r²SCAN", "program": "dft", "known_error": "In our tests on 74 crystals, 83 quadrupole couplings of various elements lay typically 10% from the measured ones, and within 25% four times in five, though small ones can be far off."}, "notes": ["The gradients are for atoms at rest. Vzz is the tensor's principal value of largest size. A coupling is the size of eQVzz/h, for the isotope's tabulated quadrupole moment Q (Stone, IAEA, INDC(NDS)-0833, 2021). A site's number counts its element's sites in the structure's order."], "caution": "Some of these results are doubtful; see the notes after them.", "values": {"sites": {"Ba1": {"Vzz_1e21_V_per_m2": -2.62, "asymmetry": 0.54, "Vzz_axis": "along c", "isotope": "137Ba", "quadrupole_coupling_size_MHz": 14.9, "highest_NQR_line_MHz": 7.82}, "Ba2": {"Vzz_1e21_V_per_m2": -2.6, "asymmetry": 0.99, "isotope": "137Ba", "quadrupole_coupling_size_MHz": 14.8, "highest_NQR_line_MHz": 8.55}, "Ge1": {"Vzz_1e21_V_per_m2": -2.71, "asymmetry": 0.27, "isotope": "73Ge", "quadrupole_coupling_size_MHz": 12.8, "highest_NQR_line_MHz": 2.13}, "Ge2": {"Vzz_1e21_V_per_m2": 2.65, "asymmetry": 0.17, "isotope": "73Ge", "quadrupole_coupling_size_MHz": 12.6, "highest_NQR_line_MHz": 2.09}, "P": {"Vzz_1e21_V_per_m2": -8.41, "asymmetry": 0.63}}}, "structure": {"cell": {"a": 7.66, "c": 8.54}, "sites": [["Ba", "2a", 0, 0, 0], ["Ba", "2c", 0, 0.5, 0.0287], ["Ge", "4e", 0.1666, 0.5, 0.6174], ["Ge", "4e", 0.3321, 0.5, 0.369], ["P", "8f", 0.2349, 0.2503, 0.7588]], "relaxed_in": "r²SCAN", "starting_structure": "a measured one from the Crystallography Open Database"}, "ground_state": {"method": "r²SCAN", "program": "dft", "energy_above_hull_meV_per_atom": 0, "magnetic_order": "none"}, "notes_on_the_results": {"notes": ["Where the asymmetry is near 1, Vzz's sign and axis say little.", "The remaining notes are on the crystal's structure and ground state.", "At its size, the gap in r²SCAN is typically 20 to 40% too narrow, by our tests, and can be under half the real one."]}, "run_times": {"this_property": ["r²SCAN single point with electric field gradients (20 atoms, 5×5×5 k-mesh): 30 s on 4 vCPUs (AMD EPYC)."]}}